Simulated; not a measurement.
{"formula": "RuRhSb6", "space_group": "C2/m", "property": "Bader charges", "method": {"name": "r²SCAN+rVV10, with Bader's analysis of the density", "program": "our DFT code", "known_error": "In our tests on over 100 crystals, our DFT code's and VASP's mean charges of an element differed by 0.01 e in the median, and by about 0.3 e at most, in perchlorates, where our DFT code's match a calculation with all the electrons."}, "notes": ["A Bader charge is not an oxidation state: in a salt it's usually smaller, and in an alloy it also counts how the atoms share the space.", "Our own script averages the atoms' charges, and gives any maximum of the density on a bond between two like atoms of a non-metal or metalloid to those atoms.", "Electrons between the atoms, as in an electride, count as an atom's unless the density has a maximum there.", "The values leave out spin–orbit coupling."], "values": {"mean_charges_e": {"Ru": -0.51, "Rh": -0.62, "Sb": 0.19}, "mean_basin_volumes_Å3": {"Ru": 19.7, "Rh": 19.9, "Sb": 26.4}}, "structure": {"cell": {"a": 13.1, "b": 9.279, "c": 9.276, "beta": 134.88}, "sites": [["Ru", "4e", 0.25, 0.25, 0], ["Rh", "4f", 0.25, 0.25, 0.5], ["Sb", "4i", 0.157, 0, 0.5017], ["Sb", "4i", 0.161, 0, 0.8169], ["Sb", "8j", 0.0016, 0.3446, 0.6607], ["Sb", "8j", 0.1552, 0.1591, 0.1541]], "relaxed_in": "r²SCAN+rVV10", "starting_structure": "a calculated one from the Alexandria database"}, "ground_state": {"method": "r²SCAN+rVV10", "program": "our DFT code", "energy_above_hull_meV_per_atom": 34, "magnetic_order": "none"}, "run_times": {"this_property": ["Our DFT code, r²SCAN+rVV10 single point with Bader charges (16 atoms, 6×6×6 k-mesh): 19 s on 16 vCPUs (AMD EPYC)."]}}